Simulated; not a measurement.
{"formula": "SrCaCo", "space_group": "C2/m", "property": "orbital make-up of the electronic states", "method": {"name": "r²SCAN+rVV10, with Löwdin's projections of the states", "program": "our DFT code", "known_error": "In our tests on 61 crystals, our DFT code and VASP agreed within 0.05 eV on a centre and 1 point on a share nine times in ten, but another choice of orbitals often changes a share by 10 to 60% of itself, and typically moves a centre by 0.1 eV, or by 0.3 for an early metal's d and 0.7 for a metal's p."}, "notes": ["Our DFT code projects the states on free atoms' orbitals, made orthogonal by Löwdin's method, and our own script averages over energy, so counts and shares are approximate.", "A shell's centre is the mean energy of the middle 80% of its filled states, over all its element's atoms, and its marks are the means around their 10% and 90% points. Its count includes its share of the bonds, so a formally empty shell has one too.", "Energies are from the Fermi level, and states are counted down to −12 eV. A shell may have gaps between its marks, so its centre is a mean and needn't be a level. Weight in a distant band can pull a mark far out, and the centre too.", "Densities of states are of both spins, and are converged to about 5%, except beside narrow peaks and in dips. Those at the Fermi level are averaged over about 0.1 eV, so beside a steep edge they take in its tail.", "The rest of the states lies in shells that aren't named, such as most elements' outer s, or in no orbital, as between the atoms. Most metals' empty p shells aren't projected on, so their neighbours' counts and shares take in part of that weight.", "The empty d shells of Sr and Ca are projected on for the shares, and not for the counts.", "The d shells of Sr and Ca are wide enough to take in part of the neighbours' states, so their weight at the Fermi level can be too high.", "The remaining notes are on the crystal's structure and ground state.", "r²SCAN puts the magnetic metals Cr, Fe and Co too low in energy beside many of their compounds, so one that has been made can seem unstable, most of all where that element is among its competing phases.", "r²SCAN+rVV10 can give a metal moments that are too large, or that the real one lacks, and can choose the wrong order."], "values": {"filled_shells": {"Co 3d": {"electrons_per_atom": 8.0, "centre_eV": -2.14, "lower_mark_eV": -3.6, "upper_mark_eV": -0.8}}, "states_at_the_fermi_level_per_eV_per_atom": 0.55, "mean_states_per_eV_per_atom_in_ranges_from_the_fermi_level": {"−1.5 to 0 eV": 0.99, "−0.3 to 0 eV": 0.67, "0 to 0.3 eV": 0.72, "0 to 1.5 eV": 1.05}, "shares_at_the_fermi_level_percent": {"Sr 4d": 29, "Co 3d": 28, "Ca 3d": 15, "the rest": 28}, "states_at_the_fermi_level_per_eV_per_atom_of_its_element": {"Sr 4d": 0.48, "Ca 3d": 0.24, "Co 3d": 0.47}}, "structure": {"cell": {"a": 15.715, "b": 4.051, "c": 6.497, "beta": 100.02}, "sites": [["Sr", "4i", 0.0852, 0, 0.2863], ["Ca", "4i", 0.3302, 0, 0.1884], ["Co", "4i", 0.2578, 0, 0.5765]], "relaxed_in": "r²SCAN+rVV10", "starting_structure": "a calculated one from the Alexandria database"}, "ground_state": {"method": "r²SCAN+rVV10", "program": "our DFT code", "energy_above_hull_meV_per_atom": 164, "magnetic_order": "antiferromagnetic"}, "notes_on_the_results": {"notes": ["Within 1.5 eV of the Fermi level the density of states, per eV and atom and averaged over about 0.1 eV, is highest (1.42) at +1.20 eV. Within 1.5 eV of the Fermi level it is lowest (0.55) at −0.05 eV."]}, "run_times": {"this_property": ["Our DFT code, r²SCAN+rVV10 single point with density of states, 2 runs (12 atoms, 243 k-points, 1,734-point k-mesh for the density of states, spin-polarised): 4.6 to 5.7 min each on 16 vCPUs (Intel Xeon).", "Of these, the runs added for the analysis of the shells (methods run: r²SCAN+rVV10) used 73 vCPU-minutes.", "Of these, the runs added for the analysis of the Fermi level (methods run: r²SCAN+rVV10) used 92 vCPU-minutes.", "A calculation may also rest on runs that weren't added for it."]}}